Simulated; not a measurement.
{"material": "amorphous Si₀.₈Al₀.₂O₀.₄₂N₀.₉₉ on GaN", "family": "amorphous insulators on GaN and silicon carbide", "design": {"channel": "GaN", "host": "Si", "guest": "Al", "share": 0.2, "nitrogen": 0.7}, "what": "one cell of amorphous Si₀.₈Al₀.₂O₀.₄₂N₀.₉₉", "formula": "Al11N53O23Si43", "method": "Quenched from the melt with the learned potential PET-MAD, which also gave the vibrations, and relaxed with its cell in r²SCAN (our DFT code). The gap with vibrations is from one snapshot, so its difference from the gap at rest is noisy. A gap is at Γ. It passes over one filled level for every 20 anions, and up to as many empty ones that are spread over fewer than ten atoms. The optical permittivity is from r²SCAN in VASP.", "check_against_measurements": {"summary": "Barriers for holes were compared with 18 photoemission values from three groups, mostly of simple oxides on GaN. A change of insulator within one group's values was 0.63 eV off, against 1.03 eV for predicting no change, but among the metal oxides alone it was hardly better than predicting no change. Barriers for electrons failed the same check (1.6 eV off, no better than no change), and oxynitrides, the interface's own dipole and the other properties are unchecked.", "properties": {"barrier for holes": {"bar": "missed, with an error in a change of 0.63 eV, where 0.5 was allowed and predicting no change gives 1.03", "least_change_taken_as_resolved": "0.65 eV"}}, "failed": {"barrier for electrons": "an error in a change of 1.63 eV, against a bar of 0.50 and 1.60 for predicting no change"}}, "known_limit": "Against 12 measured cases on GaN and SiC, ten of this method's conduction edges were within about 0.8 eV, as often high as low. MgO's was about 3 eV too low, and that of an oxide of Al and Ti 1.5 eV too high. So a change in the barrier for electrons between insulators was no better than predicting none.", "caveats": ["By our own rule, a cell is partly crystallised if its cations' strongest Bragg peak is over half a perfect crystal's. Glassy ones have 0.15 to 0.4 of it, and some lie between.", "The hybrid's gaps of these glasses can miss those of real films by about 2 eV either way. Silica's is 9.9 eV against a measured 8.9 (Afanas'ev and Stesmans, 2000), and MgO's barriers on GaN are 2.3 eV for holes and 0.1 for electrons, against a measured 1.2 and 2.8 (Supardan and colleagues, 2019)."], "quench_ps": 13.8, "partly_crystallised": false, "density_g_cm3": 2.57, "optical_permittivity_zz": 3.249, "gap_ev": {"r2scan": 3.268, "hse06": 4.178, "dielectric_dependent_pbe0": 5.438, "dielectric_dependent_pbe0_with_vibrations": 5.374}, "cations": {"Al": {"anions_around": 4.0, "median_bond_angstrom": 1.858}, "Si": {"anions_around": 3.907, "median_bond_angstrom": 1.717}}, "largest_force_left_ev_angstrom": 0.048, "structure_from_learned_potential": {"lattice_angstrom": [[11.929, 0.0, 0.0], [0.0, 11.929, 0.0], [0.0, 0.0, 11.929]], "sites_fractional": [["Si", 0.7311, 0.0477, 0.416], ["Si", 0.1345, 0.7879, 0.7845], ["Si", 0.5589, 0.9666, 0.8674], ["N", 0.0628, 0.8881, 0.0867], ["O", 0.4493, 0.3302, 0.5496], ["Si", 0.8861, 0.2073, 0.0326], ["Al", 0.5983, 0.8605, 0.0477], ["N", 0.412, 0.2891, 0.7925], ["Si", 0.4286, 0.3227, 0.4184], ["O", 0.1912, 0.552, 0.2921], ["N", 0.0589, 0.631, 0.4746], ["Si", 0.3199, 0.0122, 0.5143], ["N", 0.6645, 0.8774, 0.9061], ["O", 0.2772, 0.8699, 0.2071], ["Si", 0.2354, 0.3864, 0.9871], ["N", 0.9374, 0.4865, 0.2237], ["Si", 0.7696, 0.6758, 0.0373], ["O", 0.0773, 0.7185, 0.2596], ["N", 0.8009, 0.8794, 0.7158], ["N", 0.7775, 0.0977, 0.2928], ["N", 0.7491, 0.1926, 0.0785], ["N", 0.9531, 0.2479, 0.3014], ["Si", 0.4505, 0.1797, 0.2251], ["Si", 0.9227, 0.5364, 0.7206], ["Si", 0.2011, 0.0062, 0.9013], ["N", 0.4174, 0.9808, 0.4135], ["N", 0.0672, 0.0499, 0.904], ["Si", 0.0228, 0.7276, 0.5825], ["N", 0.1297, 0.6793, 0.8639], ["Si", 0.7942, 0.841, 0.8543], ["N", 0.1321, 0.1925, 0.445], ["N", 0.6175, 0.1336, 0.4374], ["Si", 0.0556, 0.5, 0.5268], ["N", 0.9779, 0.0019, 0.3632], ["N", 0.9144, 0.3401, 0.0785], ["N", 0.3378, 0.8986, 0.6158], ["Si", 0.4832, 0.868, 0.6247], ["N", 0.2964, 0.0801, 0.8135], ["N", 0.8638, 0.937, 0.9439], ["O", 0.4199, 0.0504, 0.1823], ["O", 0.4315, 0.1484, 0.979], ["N", 0.8833, 0.1748, 0.8937], ["Al", 0.3964, 0.9068, 0.282], ["Si", 0.2272, 0.8302, 0.5399], ["O", 0.7913, 0.0666, 0.5477], ["O", 0.2431, 0.2532, 0.9513], ["Si", 0.1276, 0.3682, 0.736], ["Si", 0.3466, 0.196, 0.8821], ["Si", 0.1544, 0.671, 0.3618], ["Si", 0.2809, 0.4451, 0.2544], ["Al", 0.7224, 0.9235, 0.5909], ["Al", 0.7188, 0.385, 0.749], ["Si", 0.3938, 0.0315, 0.0425], ["N", 0.685, 0.9762, 0.1039], ["N", 0.028, 0.5725, 0.0468], ["Si", 0.9979, 0.1388, 0.8155], ["N", 0.2297, 0.8862, 0.8259], ["Si", 0.6692, 0.2937, 0.1366], ["O", 0.4503, 0.5713, 0.416], ["N", 0.7731, 0.5302, 0.0256], ["Al", 0.0119, 0.7442, 0.1251], ["N", 0.0376, 0.4657, 0.6625], ["N", 0.1911, 0.9608, 0.4868], ["Si", 0.9847, 0.9864, 0.0113], ["Al", 0.124, 0.049, 0.3835], ["N", 0.55, 0.3737, 0.3591], ["N", 0.947, 0.0948, 0.0997], ["N", 0.5906, 0.3924, 0.0731], ["Al", 0.3667, 0.2582, 0.6446], ["Al", 0.9313, 0.099, 0.2531], ["N", 0.3817, 0.4276, 0.9771], ["Si", 0.0076, 0.2625, 0.43], ["Si", 0.5133, 0.5039, 0.3193], ["N", 0.4749, 0.9133, 0.7654], ["O", 0.4888, 0.7512, 0.5581], ["N", 0.4898, 0.7792, 0.2881], ["N", 0.7333, 0.3332, 0.8944], ["O", 0.4156, 0.198, 0.3536], ["Si", 0.8971, 0.3507, 0.2252], ["N", 0.578, 0.9615, 0.5767], ["Si", 0.8533, 0.1656, 0.6236], ["N", 0.5831, 0.4672, 0.8397], ["Si", 0.5814, 0.7015, 0.2202], ["Si", 0.7006, 0.0936, 0.1742], ["N", 0.4133, 0.4884, 0.2115], ["Si", 0.7489, 0.2002, 0.8438], ["Si", 0.7366, 0.998, 0.9706], ["O", 0.9133, 0.245, 0.5296], ["O", 0.0131, 0.8609, 0.7755], ["Si", 0.6722, 0.4412, 0.9589], ["N", 0.1548, 0.4383, 0.8743], ["N", 0.48, 0.9371, 0.9885], ["Al", 0.4253, 0.7128, 0.4283], ["Al", 0.0868, 0.5099, 0.1786], ["O", 0.1582, 0.0473, 0.2406], ["Si", 0.51, 0.0622, 0.4973], ["N", 0.7643, 0.9049, 0.4354], ["Si", 0.9058, 0.9144, 0.4378], ["O", 0.8018, 0.4873, 0.6908], ["N", 0.6399, 0.7226, 0.0958], ["N", 0.2954, 0.3738, 0.3839], ["O", 0.3999, 0.2798, 0.1501], ["Si", 0.4486, 0.4015, 0.1018], ["O", 0.749, 0.3387, 0.2474], ["O", 0.0622, 0.2523, 0.7714], ["Si", 0.9357, 0.9262, 0.6864], ["N", 0.2044, 0.4171, 0.1301], ["O", 0.8666, 0.7246, 0.1174], ["N", 0.1494, 0.7626, 0.6389], ["O", 0.799, 0.7148, 0.9065], ["N", 0.7596, 0.237, 0.7032], ["Si", 0.3353, 0.9496, 0.7565], ["N", 0.962, 0.8565, 0.5535], ["N", 0.6633, 0.0835, 0.8759], ["N", 0.2544, 0.0088, 0.0342], ["Al", 0.6483, 0.2562, 0.3472], ["N", 0.2243, 0.3308, 0.6271], ["N", 0.3933, 0.1182, 0.5757], ["Si", 0.0746, 0.5634, 0.9052], ["O", 0.6159, 0.5813, 0.2698], ["Si", 0.461, 0.4028, 0.8601], ["N", 0.9448, 0.0734, 0.695], ["N", 0.5924, 0.1918, 0.2093], ["Si", 0.1958, 0.3174, 0.4809], ["O", 0.9487, 0.5307, 0.8518], ["N", 0.2637, 0.7384, 0.4307], ["Si", 0.1834, 0.9502, 0.148], ["Si", 0.9055, 0.4879, 0.0756], ["N", 0.0732, 0.3936, 0.443], ["O", 0.9342, 0.6587, 0.6596]]}, "structure_after_r2scan": {"lattice_angstrom": [[12.063, -0.198, 0.011], [-0.198, 11.913, -0.158], [0.011, -0.158, 11.762]], "sites_fractional": [["Si", 0.7277, 0.0478, 0.417], ["Si", 0.1276, 0.7893, 0.7814], ["Si", 0.5584, 0.9669, 0.869], ["N", 0.062, 0.8874, 0.0829], ["O", 0.4474, 0.3365, 0.5524], ["Si", 0.8866, 0.2063, 0.0354], ["Al", 0.5948, 0.8566, 0.0468], ["N", 0.4149, 0.2895, 0.7928], ["Si", 0.4283, 0.3268, 0.4195], ["O", 0.1972, 0.5498, 0.2986], ["N", 0.0574, 0.6301, 0.4688], ["Si", 0.3207, 0.0135, 0.5115], ["N", 0.6597, 0.8739, 0.9025], ["O", 0.2764, 0.8681, 0.1994], ["Si", 0.2399, 0.391, 0.9867], ["N", 0.9424, 0.4898, 0.2294], ["Si", 0.7704, 0.6761, 0.0388], ["O", 0.0851, 0.7069, 0.2495], ["N", 0.7966, 0.8745, 0.7115], ["N", 0.7757, 0.0966, 0.2944], ["N", 0.7504, 0.1915, 0.081], ["N", 0.951, 0.2494, 0.3026], ["Si", 0.4516, 0.1807, 0.2248], ["Si", 0.9264, 0.5313, 0.7198], ["Si", 0.1966, 0.01, 0.8995], ["N", 0.4186, 0.9813, 0.4116], ["N", 0.0649, 0.0514, 0.9045], ["Si", 0.0178, 0.7266, 0.577], ["N", 0.1219, 0.6816, 0.861], ["Si", 0.7881, 0.8366, 0.8515], ["N", 0.1306, 0.1925, 0.4434], ["N", 0.6196, 0.1369, 0.4407], ["Si", 0.0591, 0.5016, 0.5262], ["N", 0.9738, 0.0008, 0.3621], ["N", 0.9135, 0.3417, 0.0815], ["N", 0.3354, 0.9012, 0.6139], ["Si", 0.4789, 0.8735, 0.6246], ["N", 0.2915, 0.083, 0.8103], ["N", 0.8604, 0.9335, 0.9432], ["O", 0.4186, 0.0511, 0.1811], ["O", 0.4329, 0.1455, 0.9739], ["N", 0.8837, 0.1735, 0.8941], ["Al", 0.3943, 0.9037, 0.2784], ["Si", 0.2242, 0.8329, 0.5383], ["O", 0.7905, 0.064, 0.5475], ["O", 0.2469, 0.2568, 0.9515], ["Si", 0.1302, 0.3687, 0.7355], ["Si", 0.3475, 0.1975, 0.8821], ["Si", 0.1565, 0.67, 0.3599], ["Si", 0.2839, 0.4463, 0.2554], ["Al", 0.7173, 0.9202, 0.5885], ["Al", 0.7214, 0.3803, 0.751], ["Si", 0.3933, 0.0299, 0.0398], ["N", 0.6834, 0.9739, 0.1046], ["N", 0.0296, 0.5746, 0.0486], ["Si", 0.9976, 0.1384, 0.816], ["N", 0.2237, 0.8887, 0.8234], ["Si", 0.6717, 0.2933, 0.1383], ["O", 0.449, 0.5741, 0.4212], ["N", 0.777, 0.5305, 0.03], ["Al", 0.0148, 0.7397, 0.1175], ["N", 0.0429, 0.4661, 0.6627], ["N", 0.191, 0.9622, 0.4854], ["Si", 0.9825, 0.9846, 0.0114], ["Al", 0.1208, 0.0468, 0.3841], ["N", 0.5506, 0.3788, 0.3624], ["N", 0.9449, 0.0944, 0.1007], ["N", 0.5939, 0.39, 0.076], ["Al", 0.3657, 0.2599, 0.6449], ["Al", 0.9264, 0.0985, 0.2549], ["N", 0.3879, 0.4302, 0.9788], ["Si", 0.0101, 0.2621, 0.4308], ["Si", 0.515, 0.5078, 0.3248], ["N", 0.4692, 0.921, 0.7656], ["O", 0.4846, 0.7543, 0.5602], ["N", 0.4858, 0.7786, 0.2853], ["N", 0.735, 0.3303, 0.8977], ["O", 0.4176, 0.1998, 0.3552], ["Si", 0.8984, 0.3536, 0.2306], ["N", 0.577, 0.9654, 0.5775], ["Si", 0.8558, 0.1634, 0.6245], ["N", 0.5913, 0.4648, 0.8421], ["Si", 0.581, 0.703, 0.2221], ["Si", 0.6992, 0.0936, 0.1759], ["N", 0.4173, 0.4895, 0.2145], ["Si", 0.7509, 0.1977, 0.8453], ["Si", 0.7366, 0.9951, 0.9709], ["O", 0.918, 0.2436, 0.5328], ["O", 0.0077, 0.8587, 0.7722], ["Si", 0.6765, 0.4393, 0.9619], ["N", 0.159, 0.4418, 0.8751], ["N", 0.4803, 0.9352, 0.991], ["Al", 0.4224, 0.7149, 0.428], ["Al", 0.0907, 0.5173, 0.1819], ["O", 0.1614, 0.0438, 0.2419], ["Si", 0.5108, 0.0651, 0.4991], ["N", 0.7578, 0.9029, 0.4308], ["Si", 0.8982, 0.9113, 0.4329], ["O", 0.8067, 0.4784, 0.6879], ["N", 0.6414, 0.7218, 0.0965], ["N", 0.2977, 0.3732, 0.3831], ["O", 0.4035, 0.279, 0.1497], ["Si", 0.4536, 0.4013, 0.1038], ["O", 0.7506, 0.3407, 0.253], ["O", 0.0632, 0.2526, 0.7725], ["Si", 0.9312, 0.9227, 0.684], ["N", 0.2062, 0.4236, 0.1292], ["O", 0.8697, 0.727, 0.1174], ["N", 0.1434, 0.7649, 0.6344], ["O", 0.7931, 0.7116, 0.9042], ["N", 0.7617, 0.2331, 0.7037], ["Si", 0.3312, 0.9523, 0.7564], ["N", 0.9557, 0.8518, 0.5469], ["N", 0.6649, 0.0802, 0.8773], ["N", 0.2542, 0.0113, 0.0319], ["Al", 0.6457, 0.2613, 0.3522], ["N", 0.2264, 0.3315, 0.628], ["N", 0.3952, 0.1207, 0.5758], ["Si", 0.0753, 0.5623, 0.9054], ["O", 0.6177, 0.5885, 0.2782], ["Si", 0.4672, 0.4041, 0.8612], ["N", 0.9439, 0.0704, 0.6936], ["N", 0.5929, 0.1918, 0.2109], ["Si", 0.1972, 0.3184, 0.4803], ["O", 0.9501, 0.5237, 0.8531], ["N", 0.2639, 0.7415, 0.4282], ["Si", 0.1841, 0.949, 0.1449], ["Si", 0.9072, 0.4895, 0.0804], ["N", 0.079, 0.3933, 0.4429], ["O", 0.935, 0.6526, 0.6569]]}, "run_times": ["r²SCAN and HSE06 on the channel's crystal in our DFT code (4 atoms): 11 s on 16 vCPUs (Intel Xeon).", "melt, quench and vibrations of the glass with PET-MAD, 6 runs (130 atoms): 995 to 1,104 s each on 4 vCPUs (Intel Xeon).", "r²SCAN relaxation of the glass in our DFT code, 6 runs (130 atoms): 115 to 200 s each on 16 vCPUs (Intel Xeon).", "levels of the glass in our DFT code, once with HSE06 and twice with dielectric-dependent PBE0, 6 runs (130 atoms): 174 to 273 s each on 16 vCPUs (AMD EPYC, Intel Xeon).", "melt and quench of the insulator on the channel with PET-MAD, 10 runs (307 atoms): 1,317 to 4,318 s each on 16 vCPUs (AMD EPYC).", "r²SCAN relaxation of the stack in our DFT code, 10 runs (397 atoms): 263 to 667 s each on 16 vCPUs (AMD EPYC, Intel Xeon)."]}